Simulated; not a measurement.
{"formula": "CoGa2O4", "space_group": "Imma", "property": "each d shell's own U and V, and the gap and moments with them", "method": {"name": "linear response for U and V in r²SCAN, starting from the crystal as relaxed in r²SCAN+U (U = 2.3 eV on Co)", "program": "dft", "settings": {"element": "Co"}, "run_in": "r²SCAN+U+V", "as_run": ["The DFT code calculated U and V by linear response in r²SCAN, from small finite shifts of the levels, in the ground state's magnetic order and with no atom moved, and repeated that until they were self-consistent."], "by_quantity": ["band gap, spin moment of Co: r²SCAN with its own U and V"], "in_general": "U, the repulsion within a d shell, and V, that with the ligands' p shells, come from their occupations' response to shifted levels, self-consistently in r²SCAN, on the ground state's structure and magnetic order. A U belongs to its functional and orbitals, here the 2+ ions'. Gaps missed measured ones by 0.4 eV on average in chlorides, bromides and chalcogenides, and 1 in oxides. MnF₂'s is over 3 eV too narrow. The DFT code calculates the states, their responses and each U and V. Our own scripts take means, gaps and orbitals' shares from its outputs, and the middle of any V that it gives only as a range.", "caveats": ["U and V are calculated, but the orbitals on which they act were chosen here partly for giving gaps nearer to some measured ones, perhaps including this crystal's.", "The real crystal is a cubic spinel with somewhat over half its Co on octahedral sites, mixed with Ga, and the rest on tetrahedral ones. This is an ordered model with all of it on octahedral sites, in Imma, whose a and b axes lie at 45° to the cube's."]}, "notes": ["The DFT code calculated U and V by linear response in r²SCAN, from small finite shifts of the levels, in the ground state's magnetic order and with no atom moved, and repeated that until they were self-consistent."], "values": {"mean_U_by_linear_response_in_r²SCAN_in_eV": 6.79, "mean_V_to_the_ligands_by_linear_response_in_r²SCAN_in_eV": 0.72, "band_gap_by_r²SCAN+U+V_in_eV": 2.3, "band_gap_by_r²SCAN+U_with_its_own_U_and_no_V_in_eV": 2.32, "largest_moment_of_an_atom_by_r²SCAN+U+V_in_μB": 2.64}, "structure": {"cell": {"a": 5.794, "b": 5.935, "c": 8.356}, "sites": [["Co", "4c", 0.25, 0.25, 0.25], ["Ga", "4a", 0, 0, 0], ["Ga", "4e", 0, 0.25, 0.6345], ["O", "8h", 0, 0.0043, 0.235], ["O", "8i", 0.2349, 0.25, 0.9978]], "relaxed_in": "r²SCAN+U (U = 2.3 eV on Co)", "starting_structure": "a calculated one from the Alexandria database"}, "notes_on_the_results": {"notes": ["U: Co 6.79 eV. V: Co–O 0.78 eV at 2.06 Å and 0.61 eV at 2.11 Å.", "Raising the d levels of one Co atom drives electrons out of its shell at 0.0419 per eV with the potential held, and at 0.0329 once the other electrons have responded. U is roughly the difference of those two rates' reciprocals.", "Occupations of the natural d orbitals, out of 1: Co, 7.17 electrons, majority 1.00 × 5 and minority 0.99 × 2, 0.10, 0.08, 0.02.", "Band gap: U and V give 2.30 eV, the same U alone gives 2.32 eV, and plain r²SCAN gives 0.85 eV.", "Moments within atomic spheres, with U and V, with the same U alone and with neither, in turn: Co 2.64, 2.66 and 2.54 μB.", "Within 0.3 eV of the k-mesh's band edges, the valence band is 80% O p and 18% Co d, and the conduction band almost wholly of other orbitals than Co d and O p. Here d is counted on the 2+ ions' orbitals, and the other orbitals are all the rest, such as s bands and the other cations' empty shells. So large a U sinks the filled d levels too far: the top came out mostly O p even in oxides whose real top is a 3d shell's, such as LiCoO₂, so this can't show whether the real top is d or p."]}, "run_times": {"this_calculation": ["r²SCAN+U+V self-consistent Hubbard parameters by finite-difference linear response in the cell and a supercell, with ground states and bands (224 atoms, 1 k-point, spin-polarised): 62 min on 60 vCPUs (AMD EPYC)."]}}